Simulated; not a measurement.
{"series": "Ions by the loss of F from MoCp₃₋ₙFₙ, in the gas", "what_changes": "the number of Cp ligands that F replaces, n", "about": "These values are gathered from the members' own records, and the series may have further members that aren't given here. A pair of members is compared in the methods that have both. The methods disagree on it if two put it in opposite orders, each by more than any stated margin, and it's otherwise too close to tell if one is within that margin. Signs are counted likewise. A percentage is null where the mean size is within the margin. Agreement between methods doesn't show that they're right.", "quantities": [{"quantity": "the threshold at 0 K of dissociative attachment, with the electron on what is lost, in eV", "methods_and_checks": ["A threshold is the least energy that an electron has to bring for the parts at rest, with no barrier or resonance calculated, and a negative one means that the step gives out energy. Single points in PySCF, in a triple-zeta basis with diffuse functions (quadruple zeta for CCSD(T)), on ωB97X-D3(BJ) structures, with a shared spin–orbit shift and, unless the value is vertical, zero-point energy. A member may never have been made. Each ion has the lowest form that any start reached. Other isomers weren't searched for, and may lie lower. Thresholds of attachment aren't checked against measurements."], "members": [{"member": "e⁻ + MoCp2F → MoCp2 + F⁻", "ωB97M-V": 1.15, "PBE0-D3(BJ)": 1.13, "r²SCAN-D4": 1.33, "B2GP-PLYP-D3(BJ)": 1.16}, {"member": "e⁻ + MoCpF2 → MoCpF + F⁻", "note": "The methods disagree on the spin of MoCpF2: the doublet is lower in ωB97M-V, by up to 0.04 eV. The relaxed MoCpF2 is taken as the quartet in every method. ", "ωB97M-V": 1.48, "PBE0-D3(BJ)": 1.52, "r²SCAN-D4": 1.66, "B2GP-PLYP-D3(BJ)": 1.34, "CCSD(T)": 1.41}, {"member": "e⁻ + MoF3 → MoF2 + F⁻", "ωB97M-V": 2.11, "PBE0-D3(BJ)": 2.11, "r²SCAN-D4": 2.19, "B2GP-PLYP-D3(BJ)": 2.07, "CCSD(T)": 2.07}], "agreement": {"margin": 0.05, "all methods": {"on_each_member's_sign": {"agree": 3, "disagree": 0}, "on_each_pair's_order": {"agree": 3, "disagree": 0}}, "PBE0-D3(BJ) against ωB97M-V": {"on_each_member's_sign": {"agree": 3, "disagree": 0}, "on_each_pair's_order": {"agree": 3, "disagree": 0}, "mean_difference": 0.00667, "mean_absolute_difference_as_percent_of_the_mean_size": 1.3, "mean_absolute_difference_in_changes_between_members_as_percent_of_their_mean_size": 6.3}, "r²SCAN-D4 against ωB97M-V": {"on_each_member's_sign": {"agree": 3, "disagree": 0}, "on_each_pair's_order": {"agree": 3, "disagree": 0}, "mean_difference": 0.147, "mean_absolute_difference_as_percent_of_the_mean_size": 9.3, "mean_absolute_difference_in_changes_between_members_as_percent_of_their_mean_size": 10.4}, "B2GP-PLYP-D3(BJ) against ωB97M-V": {"on_each_member's_sign": {"agree": 3, "disagree": 0}, "on_each_pair's_order": {"agree": 3, "disagree": 0}, "mean_difference": -0.0567, "mean_absolute_difference_as_percent_of_the_mean_size": 4.0, "mean_absolute_difference_in_changes_between_members_as_percent_of_their_mean_size": 15.6}, "CCSD(T) against ωB97M-V": {"on_each_member's_sign": {"agree": 2, "disagree": 0}, "on_each_pair's_order": {"agree": 1, "disagree": 0}, "mean_difference": -0.055, "mean_absolute_difference_as_percent_of_the_mean_size": 3.1, "mean_absolute_difference_in_changes_between_members_as_percent_of_their_mean_size": 4.8}}}, {"quantity": "the threshold at 0 K of dissociative ionisation, in eV", "methods_and_checks": ["A threshold is the least energy that an electron has to bring for the parts at rest, with no barrier or resonance calculated, and a negative one means that the step gives out energy. Single points in PySCF, in a triple-zeta basis with diffuse functions (quadruple zeta for CCSD(T)), on ωB97X-D3(BJ) structures, with a shared spin–orbit shift and, unless the value is vertical, zero-point energy. A member may never have been made. Each ion has the lowest form that any start reached. Other isomers weren't searched for, and may lie lower. The check that follows covers only the members that are marked as within it. On 16 measured thresholds of dissociative ionisation (of halomethanes, three hydrides and three carbonyls), ωB97M-V is off by a mean of 0.25 eV (2.1%), which passes the limit of 3% that was set beforehand, as do its trends."], "members": [{"member": "e⁻ + MoCp2F → MoCp2⁺ + F + 2 e⁻", "ωB97M-V": 10.35, "PBE0-D3(BJ)": 10.15, "r²SCAN-D4": 10.46, "B2GP-PLYP-D3(BJ)": 10.42}, {"member": "e⁻ + MoCpF2 → MoCpF⁺ + F + 2 e⁻", "note": "The methods disagree on the spin of MoCpF2: the doublet is lower in ωB97M-V, by up to 0.04 eV. The relaxed MoCpF2 is taken as the quartet in every method. ", "ωB97M-V": 11.5, "PBE0-D3(BJ)": 11.32, "r²SCAN-D4": 11.5, "B2GP-PLYP-D3(BJ)": 11.35, "CCSD(T)": 11.44}, {"member": "e⁻ + MoF3 → MoF2⁺ + F + 2 e⁻", "ωB97M-V": 14.12, "PBE0-D3(BJ)": 14.11, "r²SCAN-D4": 14.36, "B2GP-PLYP-D3(BJ)": 14.18, "CCSD(T)": 14.26}], "agreement": {"margin": 0.05, "all methods": {"on_each_member's_sign": {"agree": 3, "disagree": 0}, "on_each_pair's_order": {"agree": 3, "disagree": 0}}, "PBE0-D3(BJ) against ωB97M-V": {"on_each_member's_sign": {"agree": 3, "disagree": 0}, "on_each_pair's_order": {"agree": 3, "disagree": 0}, "mean_difference": -0.13, "mean_absolute_difference_as_percent_of_the_mean_size": 1.1, "mean_absolute_difference_in_changes_between_members_as_percent_of_their_mean_size": 5.0}, "r²SCAN-D4 against ωB97M-V": {"on_each_member's_sign": {"agree": 3, "disagree": 0}, "on_each_pair's_order": {"agree": 3, "disagree": 0}, "mean_difference": 0.117, "mean_absolute_difference_as_percent_of_the_mean_size": 1.0, "mean_absolute_difference_in_changes_between_members_as_percent_of_their_mean_size": 6.4}, "B2GP-PLYP-D3(BJ) against ωB97M-V": {"on_each_member's_sign": {"agree": 3, "disagree": 0}, "on_each_pair's_order": {"agree": 3, "disagree": 0}, "mean_difference": -0.00667, "mean_absolute_difference_as_percent_of_the_mean_size": 0.8, "mean_absolute_difference_in_changes_between_members_as_percent_of_their_mean_size": 5.8}, "CCSD(T) against ωB97M-V": {"on_each_member's_sign": {"agree": 2, "disagree": 0}, "on_each_pair's_order": {"agree": 1, "disagree": 0}, "mean_difference": 0.04, "mean_absolute_difference_as_percent_of_the_mean_size": 0.8, "mean_absolute_difference_in_changes_between_members_as_percent_of_their_mean_size": 7.6}}}, {"quantity": "the threshold at 0 K of dissociative attachment, with the electron on what remains, in eV", "methods_and_checks": ["A threshold is the least energy that an electron has to bring for the parts at rest, with no barrier or resonance calculated, and a negative one means that the step gives out energy. Single points in PySCF, in a triple-zeta basis with diffuse functions (quadruple zeta for CCSD(T)), on ωB97X-D3(BJ) structures, with a shared spin–orbit shift and, unless the value is vertical, zero-point energy. A member may never have been made. Each ion has the lowest form that any start reached. Other isomers weren't searched for, and may lie lower. Thresholds of attachment aren't checked against measurements."], "members": [{"member": "e⁻ + MoCp2F → MoCp2⁻ + F", "ωB97M-V": 4.03, "PBE0-D3(BJ)": 3.86, "r²SCAN-D4": 4.11, "B2GP-PLYP-D3(BJ)": 3.76}, {"member": "e⁻ + MoCpF2 → MoCpF⁻ + F", "note": "The methods disagree on the spin of MoCpF2: the doublet is lower in ωB97M-V, by up to 0.04 eV. The relaxed MoCpF2 is taken as the quartet in every method. Its own record has more doubts.", "ωB97M-V": 4.28, "PBE0-D3(BJ)": 4.35, "r²SCAN-D4": 4.52, "B2GP-PLYP-D3(BJ)": 4.09, "CCSD(T)": 4.05}, {"member": "e⁻ + MoF3 → MoF2⁻ + F", "note": "The quartet of MoF2⁻ lies too close to its sextet to be sure of its spin.", "ωB97M-V": 4.16, "PBE0-D3(BJ)": 3.94, "r²SCAN-D4": 4.14, "B2GP-PLYP-D3(BJ)": 4.07, "CCSD(T)": 3.99}], "agreement": {"margin": 0.05, "all methods": {"on_each_member's_sign": {"agree": 3, "disagree": 0}, "on_each_pair's_order": {"agree": 1, "disagree": 0, "too_close_to_tell": 2}}, "PBE0-D3(BJ) against ωB97M-V": {"on_each_member's_sign": {"agree": 3, "disagree": 0}, "on_each_pair's_order": {"agree": 3, "disagree": 0}, "mean_difference": -0.107, "mean_absolute_difference_as_percent_of_the_mean_size": 3.7, "mean_absolute_difference_in_changes_between_members_as_percent_of_their_mean_size": 116.0}, "r²SCAN-D4 against ωB97M-V": {"on_each_member's_sign": {"agree": 3, "disagree": 0}, "on_each_pair's_order": {"agree": 2, "disagree": 0, "too_close_to_tell": 1}, "mean_difference": 0.1, "mean_absolute_difference_as_percent_of_the_mean_size": 2.7, "mean_absolute_difference_in_changes_between_members_as_percent_of_their_mean_size": 104.0}, "B2GP-PLYP-D3(BJ) against ωB97M-V": {"on_each_member's_sign": {"agree": 3, "disagree": 0}, "on_each_pair's_order": {"agree": 2, "disagree": 0, "too_close_to_tell": 1}, "mean_difference": -0.183, "mean_absolute_difference_as_percent_of_the_mean_size": 4.4, "mean_absolute_difference_in_changes_between_members_as_percent_of_their_mean_size": 72.0}, "CCSD(T) against ωB97M-V": {"on_each_member's_sign": {"agree": 2, "disagree": 0}, "on_each_pair's_order": {"agree": 1, "disagree": 0}, "mean_difference": -0.2, "mean_absolute_difference_as_percent_of_the_mean_size": 4.7, "mean_absolute_difference_in_changes_between_members_as_percent_of_their_mean_size": 50.0}}}]}